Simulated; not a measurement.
{"material": "amorphous Be₂Ta₂O₇ on GaN", "family": "amorphous insulators on GaN and silicon carbide", "design": {"channel": "GaN", "host": "Ta", "guest": "Be", "share": 0.5, "nitrogen": 0}, "what": "one periodic stack of amorphous Be₂Ta₂O₇ and GaN(0001), with two interfaces", "formula": "Be22Ga120Ta22H18N120O86", "method": "Quenched from the melt with the learned potential PET-MAD, and partly relaxed in r²SCAN with the channel's inner planes held. The barriers use this stack's line-up, HSE06 edges for the channel, and dielectric-dependent PBE0 edges for the vibrating glass. The channel is two mirrored halves, whose backs are capped with hydrogen and face each other across a gap.", "check_against_measurements": {"summary": "Barriers for holes were compared with 18 photoemission values from three groups, mostly of simple oxides on GaN. A change of insulator within one group's values was 0.63 eV off, against 1.03 eV for predicting no change, but among the metal oxides alone it was hardly better than predicting no change. Barriers for electrons failed the same check (1.6 eV off, no better than no change), and oxynitrides, the interface's own dipole and the other properties are unchecked.", "properties": {"barrier for holes": {"bar": "missed, with an error in a change of 0.63 eV, where 0.5 was allowed and predicting no change gives 1.03", "least_change_taken_as_resolved": "0.65 eV"}}, "failed": {"barrier for electrons": "an error in a change of 1.63 eV, against a bar of 0.50 and 1.60 for predicting no change"}}, "known_limit": "Against 12 measured cases on GaN and SiC, ten of this method's conduction edges were within about 0.8 eV, as often high as low. MgO's was about 3 eV too low, and that of an oxide of Al and Ti 1.5 eV too high. So a change in the barrier for electrons between insulators was no better than predicting none.", "caveats": ["By our own rule, a cell is partly crystallised if its cations' strongest Bragg peak is over half a perfect crystal's. Glassy ones have 0.15 to 0.4 of it, and some lie between.", "The hybrid's gaps of these glasses can miss those of real films by about 2 eV either way. Silica's is 9.9 eV against a measured 8.9 (Afanas'ev and Stesmans, 2000), and MgO's barriers on GaN are 2.3 eV for holes and 0.1 for electrons, against a measured 1.2 and 2.8 (Supardan and colleagues, 2019)."], "against_photoemission": "This very pair wasn't compared. In the check's Ta₂O₅ on GaN, the insulator's conduction edge over the channel's valence edge is 0.78 eV above one group's measured value, and the barrier for holes is 0.44 eV above one group's measured value. This design may miss by another amount.", "quench_ps": 14.1, "partly_crystallised": false, "strongest_bragg_peak_of_the_cations": 0.233, "barriers_ev": {"electrons": 1.21, "holes": 1.835}, "r2scan_gap_at_one_k_point_ev": 2.177, "largest_force_left_ev_angstrom": 0.109, "structure_from_learned_potential": {"lattice_angstrom": [[9.567, 5.524, 0.0], [-9.567, 5.524, 0.0], [0.0, 0.0, 45.029]], "sites_fractional": [["Ga", 0.9987, 0.5091, 0.6239], ["Ga", 0.1686, 0.8371, 0.6227], ["Ga", 0.9974, 0.9998, 0.6209], ["Ga", 0.1621, 0.3318, 0.6246], ["Ga", 0.3245, 0.6598, 0.6238], ["Ga", 0.3345, 0.173, 0.6244], ["Ga", 0.4958, 0.4992, 0.621], ["Ga", 0.6677, 0.8317, 0.6217], ["Ga", 0.4989, 1.0, 0.6277], ["Ga", 0.6745, 0.3325, 0.6237], ["Ga", 0.8266, 0.6597, 0.6235], ["Ga", 0.8309, 0.1622, 0.6189], ["N", 0.1659, 0.6702, 0.6078], ["N", 0.3368, 0.0067, 0.6104], ["N", 0.167, 0.1689, 0.6088], ["N", 0.327, 0.4958, 0.6084], ["N", 0.4956, 0.8311, 0.6116], ["N", 0.5058, 0.3349, 0.6099], ["N", 0.664, 0.6637, 0.6074], ["N", 0.8305, 0.9958, 0.6063], ["N", 0.6607, 0.1607, 0.6087], ["N", 0.832, 0.5, 0.6076], ["N", 0.996, 0.8298, 0.6101], ["N", 0.9989, 0.3383, 0.6099], ["Ga", 0.1664, 0.6668, 0.5653], ["Ga", 0.3349, 0.0016, 0.5665], ["Ga", 0.1676, 0.1679, 0.5656], ["Ga", 0.332, 0.4995, 0.5654], ["Ga", 0.4989, 0.8335, 0.5668], ["Ga", 0.5014, 0.3334, 0.566], ["Ga", 0.6668, 0.6661, 0.5649], ["Ga", 0.8328, 0.9989, 0.5641], ["Ga", 0.6644, 0.1655, 0.5656], ["Ga", 0.8332, 0.4999, 0.5653], ["Ga", 0.9992, 0.8319, 0.5659], ["Ga", 0.0011, 0.3355, 0.5659], ["N", 0.0, 0.5, 0.5512], ["N", 0.1667, 0.8333, 0.5512], ["N", 0.0, 0.0, 0.5512], ["N", 0.1667, 0.3333, 0.5512], ["N", 0.3333, 0.6667, 0.5512], ["N", 0.3333, 0.1667, 0.5512], ["N", 0.5, 0.5, 0.5512], ["N", 0.6667, 0.8333, 0.5512], ["N", 0.5, 0.0, 0.5512], ["N", 0.6667, 0.3333, 0.5512], ["N", 0.8333, 0.6667, 0.5512], ["N", 0.8333, 0.1667, 0.5512], ["Ga", 0.0, 0.5, 0.5077], ["Ga", 0.1667, 0.8333, 0.5077], ["Ga", 0.0, 0.0, 0.5077], ["Ga", 0.1667, 0.3333, 0.5077], ["Ga", 0.3333, 0.6667, 0.5077], ["Ga", 0.3333, 0.1667, 0.5077], ["Ga", 0.5, 0.5, 0.5077], ["Ga", 0.6667, 0.8333, 0.5077], ["Ga", 0.5, 0.0, 0.5077], ["Ga", 0.6667, 0.3333, 0.5077], ["Ga", 0.8333, 0.6667, 0.5077], ["Ga", 0.8333, 0.1667, 0.5077], ["N", 0.1667, 0.6667, 0.4935], ["N", 0.3333, 1.0, 0.4935], ["N", 0.1667, 0.1667, 0.4935], ["N", 0.3333, 0.5, 0.4935], ["N", 0.5, 0.8333, 0.4935], ["N", 0.5, 0.3333, 0.4935], ["N", 0.6667, 0.6667, 0.4935], ["N", 0.8333, 1.0, 0.4935], ["N", 0.6667, 0.1667, 0.4935], ["N", 0.8333, 0.5, 0.4935], ["N", 0.0, 0.8333, 0.4935], ["N", 1.0, 0.3333, 0.4935], ["Ga", 0.1667, 0.6667, 0.4501], ["Ga", 0.3333, 1.0, 0.4501], ["Ga", 0.1667, 0.1667, 0.4501], ["Ga", 0.3333, 0.5, 0.4501], ["Ga", 0.5, 0.8333, 0.4501], ["Ga", 0.5, 0.3333, 0.4501], ["Ga", 0.6667, 0.6667, 0.4501], ["Ga", 0.8333, 1.0, 0.4501], ["Ga", 0.6667, 0.1667, 0.4501], ["Ga", 0.8333, 0.5, 0.4501], ["Ga", 0.0, 0.8333, 0.4501], ["Ga", 1.0, 0.3333, 0.4501], ["N", 0.0, 0.5, 0.4359], ["N", 0.1667, 0.8333, 0.4359], ["N", 0.0, 0.0, 0.4359], ["N", 0.1667, 0.3333, 0.4359], ["N", 0.3333, 0.6667, 0.4359], ["N", 0.3333, 0.1667, 0.4359], ["N", 0.5, 0.5, 0.4359], ["N", 0.6667, 0.8333, 0.4359], ["N", 0.5, 0.0, 0.4359], ["N", 0.6667, 0.3333, 0.4359], ["N", 0.8333, 0.6667, 0.4359], ["N", 0.8333, 0.1667, 0.4359], ["Ga", 0.0, 0.5, 0.3924], ["Ga", 0.1667, 0.8333, 0.3924], ["Ga", 0.0, 0.0, 0.3924], ["Ga", 0.1667, 0.3333, 0.3924], ["Ga", 0.3333, 0.6667, 0.3924], ["Ga", 0.3333, 0.1667, 0.3924], ["Ga", 0.5, 0.5, 0.3924], ["Ga", 0.6667, 0.8333, 0.3924], ["Ga", 0.5, 0.0, 0.3924], ["Ga", 0.6667, 0.3333, 0.3924], ["Ga", 0.8333, 0.6667, 0.3924], ["Ga", 0.8333, 0.1667, 0.3924], ["N", 0.1667, 0.6667, 0.3782], ["N", 0.3333, 1.0, 0.3782], ["N", 0.1667, 0.1667, 0.3782], ["N", 0.3333, 0.5, 0.3782], ["N", 0.5, 0.8333, 0.3782], ["N", 0.5, 0.3333, 0.3782], ["N", 0.6667, 0.6667, 0.3782], ["N", 0.8333, 1.0, 0.3782], ["N", 0.6667, 0.1667, 0.3782], ["N", 0.8333, 0.5, 0.3782], ["N", 0.0, 0.8333, 0.3782], ["N", 1.0, 0.3333, 0.3782], ["H", 0.3333, 1.0, 0.3555], ["H", 0.1667, 0.1667, 0.3555], ["H", 0.3333, 0.5, 0.3555], ["H", 0.5, 0.8333, 0.3555], ["H", 0.6667, 0.6667, 0.3555], ["H", 0.6667, 0.1667, 0.3555], ["H", 0.8333, 0.5, 0.3555], ["H", 0.0, 0.8333, 0.3555], ["H", 1.0, 0.3333, 0.3555], ["Ga", 0.0004, 0.4958, 0.0047], ["Ga", 0.168, 0.8282, 0.9997], ["Ga", 0.9993, 0.9975, 0.0013], ["Ga", 0.1622, 0.324, 0.002], ["Ga", 0.3324, 0.6628, 0.9996], ["Ga", 0.3315, 0.1612, 0.0004], ["Ga", 0.4975, 0.4972, 0.9997], ["Ga", 0.6757, 0.8327, 0.9993], ["Ga", 0.5041, 0.0031, 0.9988], ["Ga", 0.6739, 0.333, 0.001], ["Ga", 0.8273, 0.6594, 0.9969], ["Ga", 0.8337, 0.1609, 0.9984], ["N", 0.1711, 0.666, 0.0157], ["N", 0.3337, 0.9961, 0.0139], ["N", 0.1691, 0.1629, 0.0157], ["N", 0.33, 0.4958, 0.0143], ["N", 0.503, 0.8322, 0.011], ["N", 0.5011, 0.3302, 0.0125], ["N", 0.6639, 0.6609, 0.0138], ["N", 0.8339, 0.9961, 0.0161], ["N", 0.6689, 0.1652, 0.0144], ["N", 0.835, 0.5024, 0.0153], ["N", 0.9976, 0.8258, 0.0122], ["N", 0.9985, 0.3263, 0.0153], ["Ga", 0.1681, 0.6675, 0.0583], ["Ga", 0.3334, 0.9993, 0.0573], ["Ga", 0.1669, 0.1659, 0.0583], ["Ga", 0.3329, 0.4998, 0.0576], ["Ga", 0.5011, 0.8336, 0.0565], ["Ga", 0.5002, 0.3331, 0.057], ["Ga", 0.667, 0.6663, 0.0571], ["Ga", 0.8333, 0.9999, 0.058], ["Ga", 0.6677, 0.1664, 0.0574], ["Ga", 0.8331, 0.5013, 0.0581], ["Ga", 0.9991, 0.8316, 0.0566], ["Ga", 0.9991, 0.3309, 0.0582], ["N", 0.0, 0.5, 0.0719], ["N", 0.1667, 0.8333, 0.0719], ["N", 0.0, 0.0, 0.0719], ["N", 0.1667, 0.3333, 0.0719], ["N", 0.3333, 0.6667, 0.0719], ["N", 0.3333, 0.1667, 0.0719], ["N", 0.5, 0.5, 0.0719], ["N", 0.6667, 0.8333, 0.0719], ["N", 0.5, 0.0, 0.0719], ["N", 0.6667, 0.3333, 0.0719], ["N", 0.8333, 0.6667, 0.0719], ["N", 0.8333, 0.1667, 0.0719], ["Ga", 0.0, 0.5, 0.1154], ["Ga", 0.1667, 0.8333, 0.1154], ["Ga", 0.0, 0.0, 0.1154], ["Ga", 0.1667, 0.3333, 0.1154], ["Ga", 0.3333, 0.6667, 0.1154], ["Ga", 0.3333, 0.1667, 0.1154], ["Ga", 0.5, 0.5, 0.1154], ["Ga", 0.6667, 0.8333, 0.1154], ["Ga", 0.5, 0.0, 0.1154], ["Ga", 0.6667, 0.3333, 0.1154], ["Ga", 0.8333, 0.6667, 0.1154], ["Ga", 0.8333, 0.1667, 0.1154], ["N", 0.1667, 0.6667, 0.1296], ["N", 0.3333, 1.0, 0.1296], ["N", 0.1667, 0.1667, 0.1296], ["N", 0.3333, 0.5, 0.1296], ["N", 0.5, 0.8333, 0.1296], ["N", 0.5, 0.3333, 0.1296], ["N", 0.6667, 0.6667, 0.1296], ["N", 0.8333, 1.0, 0.1296], ["N", 0.6667, 0.1667, 0.1296], ["N", 0.8333, 0.5, 0.1296], ["N", 0.0, 0.8333, 0.1296], ["N", 1.0, 0.3333, 0.1296], ["Ga", 0.1667, 0.6667, 0.173], ["Ga", 0.3333, 1.0, 0.173], ["Ga", 0.1667, 0.1667, 0.173], ["Ga", 0.3333, 0.5, 0.173], ["Ga", 0.5, 0.8333, 0.173], ["Ga", 0.5, 0.3333, 0.173], ["Ga", 0.6667, 0.6667, 0.173], ["Ga", 0.8333, 1.0, 0.173], ["Ga", 0.6667, 0.1667, 0.173], ["Ga", 0.8333, 0.5, 0.173], ["Ga", 0.0, 0.8333, 0.173], ["Ga", 1.0, 0.3333, 0.173], ["N", 0.0, 0.5, 0.1872], ["N", 0.1667, 0.8333, 0.1872], ["N", 0.0, 0.0, 0.1872], ["N", 0.1667, 0.3333, 0.1872], ["N", 0.3333, 0.6667, 0.1872], ["N", 0.3333, 0.1667, 0.1872], ["N", 0.5, 0.5, 0.1872], ["N", 0.6667, 0.8333, 0.1872], ["N", 0.5, 0.0, 0.1872], ["N", 0.6667, 0.3333, 0.1872], ["N", 0.8333, 0.6667, 0.1872], ["N", 0.8333, 0.1667, 0.1872], ["Ga", 0.0, 0.5, 0.2307], ["Ga", 0.1667, 0.8333, 0.2307], ["Ga", 0.0, 0.0, 0.2307], ["Ga", 0.1667, 0.3333, 0.2307], ["Ga", 0.3333, 0.6667, 0.2307], ["Ga", 0.3333, 0.1667, 0.2307], ["Ga", 0.5, 0.5, 0.2307], ["Ga", 0.6667, 0.8333, 0.2307], ["Ga", 0.5, 0.0, 0.2307], ["Ga", 0.6667, 0.3333, 0.2307], ["Ga", 0.8333, 0.6667, 0.2307], ["Ga", 0.8333, 0.1667, 0.2307], ["N", 0.1667, 0.6667, 0.2449], ["N", 0.3333, 1.0, 0.2449], ["N", 0.1667, 0.1667, 0.2449], ["N", 0.3333, 0.5, 0.2449], ["N", 0.5, 0.8333, 0.2449], ["N", 0.5, 0.3333, 0.2449], ["N", 0.6667, 0.6667, 0.2449], ["N", 0.8333, 1.0, 0.2449], ["N", 0.6667, 0.1667, 0.2449], ["N", 0.8333, 0.5, 0.2449], ["N", 0.0, 0.8333, 0.2449], ["N", 1.0, 0.3333, 0.2449], ["H", 0.3333, 1.0, 0.2676], ["H", 0.1667, 0.1667, 0.2676], ["H", 0.3333, 0.5, 0.2676], ["H", 0.5, 0.8333, 0.2676], ["H", 0.6667, 0.6667, 0.2676], ["H", 0.6667, 0.1667, 0.2676], ["H", 0.8333, 0.5, 0.2676], ["H", 0.0, 0.8333, 0.2676], ["H", 1.0, 0.3333, 0.2676], ["Be", 0.0026, 0.7078, 0.8957], ["O", 0.824, 0.1375, 0.659], ["Ta", 0.752, 0.4456, 0.9249], ["O", 0.7452, 0.8462, 0.961], ["Be", 0.0012, 0.7564, 0.744], ["O", 0.0257, 0.5004, 0.9651], ["O", 0.1552, 0.7021, 0.8932], ["O", 0.1513, 0.3277, 0.6671], ["O", 0.0045, 0.1604, 0.8655], ["O", 0.6893, 0.7985, 0.6608], ["O", 0.0678, 0.7274, 0.7182], ["Be", 0.8623, 0.2207, 0.8003], ["O", 0.8894, 0.6455, 0.7634], ["Be", 0.1113, 0.2626, 0.7775], ["O", 0.1559, 0.1284, 0.9125], ["O", 0.5556, 0.2036, 0.713], ["O", 0.551, 0.7127, 0.7138], ["Ta", 0.4927, 0.2135, 0.8296], ["Ta", 0.2281, 0.6637, 0.857], ["O", 0.0144, 0.0298, 0.9616], ["O", 0.3674, 0.9928, 0.9008], ["Ta", 0.0112, 0.0214, 0.8881], ["O", 0.1502, 0.1238, 0.7787], ["O", 0.6135, 0.8207, 0.8279], ["Ta", 0.4287, 0.1134, 0.9314], ["O", 0.8056, 0.2564, 0.8288], ["Be", 0.6281, 0.7049, 0.7426], ["O", 0.3033, 0.1405, 0.9582], ["O", 0.328, 0.8449, 0.8489], ["O", 0.0939, 0.4968, 0.7051], ["O", 0.7426, 0.3381, 0.662], ["O", 0.9518, 0.5962, 0.9232], ["O", 0.6329, 0.4166, 0.7553], ["O", 0.5332, 0.1101, 0.8537], ["O", 0.5912, 0.7186, 0.9111], ["O", 0.2645, 0.4022, 0.7816], ["O", 0.772, 0.6007, 0.6636], ["O", 0.8017, 0.4662, 0.714], ["O", 0.3006, 0.0066, 0.7298], ["Be", 0.829, 0.494, 0.6778], ["O", 0.9366, 0.982, 0.8138], ["O", 0.556, 0.5752, 0.8549], ["O", 0.2568, 0.6111, 0.662], ["O", 0.3137, 0.0754, 0.8149], ["Ta", 0.304, 0.4656, 0.9381], ["O", 0.5329, 0.5975, 0.7665], ["O", 0.1855, 0.7995, 0.9594], ["O", 0.0908, 0.9604, 0.8562], ["O", 0.463, 0.5001, 0.9593], ["Ta", 0.8549, 0.4157, 0.8486], ["O", 0.79, 0.2737, 0.7628], ["O", 0.8643, 0.2418, 0.7046], ["Be", 0.7026, 0.105, 0.7598], ["O", 0.7758, 0.8057, 0.8692], ["O", 0.3172, 0.4968, 0.7068], ["O", 0.3471, 0.2262, 0.664], ["O", 0.7624, 0.0627, 0.7879], ["Ta", 0.1325, 0.6345, 0.9381], ["O", 0.3085, 0.6316, 0.9563], ["O", 0.9887, 0.0264, 0.6603], ["Ta", 0.4423, 0.4131, 0.7727], ["O", 0.1917, 0.5818, 0.8164], ["Ta", 0.7572, 0.6336, 0.8543], ["Be", 0.1951, 0.4379, 0.8088], ["Be", 0.9102, 0.6672, 0.797], ["Be", 0.197, 0.4753, 0.683], ["O", 0.7555, 0.6893, 0.7224], ["O", 0.6796, 0.4175, 0.8475], ["O", 0.1355, 0.4674, 0.9163], ["Be", 0.1562, 0.1368, 0.9476], ["O", 0.5022, 0.0454, 0.9588], ["O", 0.9882, 0.5677, 0.6625], ["Ta", 0.1863, 0.0792, 0.7391], ["Ta", 0.3831, 0.409, 0.8607], ["O", 0.7821, 0.6313, 0.9555], ["O", 0.5656, 0.284, 0.9154], ["O", 0.8542, 0.9692, 0.9149], ["O", 0.4706, 0.5166, 0.6618], ["O", 0.0281, 0.2848, 0.8064], ["O", 0.3528, 0.4207, 0.9014], ["O", 0.0364, 0.2703, 0.7478], ["Ta", 0.6427, 0.6461, 0.6848], ["Be", 0.8535, 0.864, 0.7333], ["O", 0.1499, 0.1658, 0.7069], ["O", 0.4603, 0.3789, 0.8128], ["Ta", 0.7726, 0.7601, 0.9257], ["Be", 0.0647, 0.5597, 0.7971], ["Be", 0.0555, 0.2869, 0.844], ["O", 0.1849, 0.3054, 0.9597], ["O", 0.3533, 0.2839, 0.7386], ["Be", 0.7828, 0.2358, 0.6761], ["O", 0.8341, 0.1316, 0.96], ["O", 0.1987, 0.8481, 0.6629], ["Be", 0.6739, 0.3143, 0.7703], ["O", 0.5901, 0.006, 0.7382], ["O", 0.9234, 0.6316, 0.8651], ["Ta", 0.9686, 0.3862, 0.7362], ["O", 0.3732, 0.6367, 0.8692], ["O", 0.0129, 0.9058, 0.7413], ["O", 0.8406, 0.3733, 0.895], ["O", 0.2261, 0.3804, 0.8398], ["Ta", 0.5768, 0.7779, 0.8718], ["O", 0.7938, 0.6928, 0.815], ["O", 0.3848, 0.2472, 0.8629], ["O", 0.712, 0.5722, 0.9023], ["Ta", 0.7578, 0.8954, 0.8001], ["Be", 0.8674, 0.0211, 0.9498], ["Ta", 0.3516, 0.3488, 0.6932], ["Be", 0.778, 0.5592, 0.7398], ["Ta", 0.47, 0.0129, 0.7103], ["O", 0.5527, 0.9197, 0.882], ["Be", 0.4454, 0.9725, 0.872], ["O", 0.3436, 0.7785, 0.7089], ["O", 0.0401, 0.4323, 0.8615], ["O", 0.9614, 0.8211, 0.907], ["Ta", 0.1176, 0.9837, 0.8152], ["Ta", 0.9585, 0.1287, 0.6884], ["O", 0.9308, 0.537, 0.8138], ["Be", 0.3965, 0.6684, 0.7102], ["O", 0.8619, 0.9852, 0.7137], ["O", 0.5109, 0.0099, 0.6694], ["O", 0.0661, 0.8124, 0.8009], ["O", 0.0556, 0.5211, 0.7653], ["Be", 0.0031, 0.4055, 0.8957], ["O", 0.5475, 0.4385, 0.7032], ["O", 0.7253, 0.3659, 0.9617], ["O", 0.7458, 0.8354, 0.7612], ["Be", 0.6299, 0.365, 0.7182], ["O", 0.5774, 0.2202, 0.7938], ["Ta", 0.1571, 0.6971, 0.6879]]}, "structure_after_r2scan": {"lattice_angstrom": [[9.567, 5.524, 0.0], [-9.567, 5.524, 0.0], [0.0, 0.0, 45.029]], "sites_fractional": [["Ga", 0.999, 0.5095, 0.6238], ["Ga", 0.1689, 0.8372, 0.6227], ["Ga", 0.9976, 0.0002, 0.6208], ["Ga", 0.1623, 0.332, 0.6243], ["Ga", 0.3244, 0.6597, 0.6237], ["Ga", 0.3346, 0.1734, 0.6244], ["Ga", 0.496, 0.4997, 0.6209], ["Ga", 0.6673, 0.8322, 0.6215], ["Ga", 0.4993, 0.0006, 0.6275], ["Ga", 0.6744, 0.3327, 0.6238], ["Ga", 0.8271, 0.6601, 0.6232], ["Ga", 0.8312, 0.1625, 0.6188], ["N", 0.166, 0.6705, 0.6078], ["N", 0.3371, 0.007, 0.6105], ["N", 0.1673, 0.1692, 0.6088], ["N", 0.3273, 0.4961, 0.6083], ["N", 0.4955, 0.8314, 0.6116], ["N", 0.5058, 0.3354, 0.61], ["N", 0.6643, 0.6641, 0.6075], ["N", 0.8307, 0.996, 0.6063], ["N", 0.6613, 0.1614, 0.6087], ["N", 0.8321, 0.5001, 0.6076], ["N", 0.9965, 0.8303, 0.6101], ["N", 0.9993, 0.3386, 0.6098], ["Ga", 0.1663, 0.6669, 0.5653], ["Ga", 0.3349, 0.0017, 0.5665], ["Ga", 0.1676, 0.168, 0.5656], ["Ga", 0.332, 0.4995, 0.5653], ["Ga", 0.4988, 0.8336, 0.5667], ["Ga", 0.5014, 0.3334, 0.5661], ["Ga", 0.6669, 0.6662, 0.5649], ["Ga", 0.8329, 0.999, 0.5641], ["Ga", 0.6644, 0.1656, 0.5656], ["Ga", 0.8332, 0.4999, 0.5652], ["Ga", 0.9993, 0.8321, 0.5659], ["Ga", 0.0013, 0.3356, 0.5659], ["N", 0.0, 0.5, 0.5512], ["N", 0.1667, 0.8333, 0.5512], ["N", 0.0, 0.0, 0.5512], ["N", 0.1667, 0.3333, 0.5512], ["N", 0.3333, 0.6667, 0.5512], ["N", 0.3333, 0.1667, 0.5512], ["N", 0.5, 0.5, 0.5512], ["N", 0.6667, 0.8333, 0.5512], ["N", 0.5, 0.0, 0.5512], ["N", 0.6667, 0.3333, 0.5512], ["N", 0.8333, 0.6667, 0.5512], ["N", 0.8333, 0.1667, 0.5512], ["Ga", 0.0, 0.5, 0.5077], ["Ga", 0.1667, 0.8333, 0.5077], ["Ga", 0.0, 0.0, 0.5077], ["Ga", 0.1667, 0.3333, 0.5077], ["Ga", 0.3333, 0.6667, 0.5077], ["Ga", 0.3333, 0.1667, 0.5077], ["Ga", 0.5, 0.5, 0.5077], ["Ga", 0.6667, 0.8333, 0.5077], ["Ga", 0.5, 0.0, 0.5077], ["Ga", 0.6667, 0.3333, 0.5077], ["Ga", 0.8333, 0.6667, 0.5077], ["Ga", 0.8333, 0.1667, 0.5077], ["N", 0.1667, 0.6667, 0.4935], ["N", 0.3333, 1.0, 0.4935], ["N", 0.1667, 0.1667, 0.4935], ["N", 0.3333, 0.5, 0.4935], ["N", 0.5, 0.8333, 0.4935], ["N", 0.5, 0.3333, 0.4935], ["N", 0.6667, 0.6667, 0.4935], ["N", 0.8333, 1.0, 0.4935], ["N", 0.6667, 0.1667, 0.4935], ["N", 0.8333, 0.5, 0.4935], ["N", 0.0, 0.8333, 0.4935], ["N", 1.0, 0.3333, 0.4935], ["Ga", 0.1667, 0.6667, 0.4501], ["Ga", 0.3333, 1.0, 0.4501], ["Ga", 0.1667, 0.1667, 0.4501], ["Ga", 0.3333, 0.5, 0.4501], ["Ga", 0.5, 0.8333, 0.4501], ["Ga", 0.5, 0.3333, 0.4501], ["Ga", 0.6667, 0.6667, 0.4501], ["Ga", 0.8333, 1.0, 0.4501], ["Ga", 0.6667, 0.1667, 0.4501], ["Ga", 0.8333, 0.5, 0.4501], ["Ga", 0.0, 0.8333, 0.4501], ["Ga", 1.0, 0.3333, 0.4501], ["N", 0.0, 0.5, 0.4359], ["N", 0.1667, 0.8333, 0.4359], ["N", 0.0, 0.0, 0.4359], ["N", 0.1667, 0.3333, 0.4359], ["N", 0.3333, 0.6667, 0.4359], ["N", 0.3333, 0.1667, 0.4359], ["N", 0.5, 0.5, 0.4359], ["N", 0.6667, 0.8333, 0.4359], ["N", 0.5, 0.0, 0.4359], ["N", 0.6667, 0.3333, 0.4359], ["N", 0.8333, 0.6667, 0.4359], ["N", 0.8333, 0.1667, 0.4359], ["Ga", 0.0, 0.5, 0.3924], ["Ga", 0.1667, 0.8333, 0.3924], ["Ga", 0.0, 0.0, 0.3924], ["Ga", 0.1667, 0.3333, 0.3924], ["Ga", 0.3333, 0.6667, 0.3924], ["Ga", 0.3333, 0.1667, 0.3924], ["Ga", 0.5, 0.5, 0.3924], ["Ga", 0.6667, 0.8333, 0.3924], ["Ga", 0.5, 0.0, 0.3924], ["Ga", 0.6667, 0.3333, 0.3924], ["Ga", 0.8333, 0.6667, 0.3924], ["Ga", 0.8333, 0.1667, 0.3924], ["N", 0.1667, 0.6667, 0.3782], ["N", 0.3333, 1.0, 0.3782], ["N", 0.1667, 0.1667, 0.3782], ["N", 0.3333, 0.5, 0.3782], ["N", 0.5, 0.8333, 0.3782], ["N", 0.5, 0.3333, 0.3782], ["N", 0.6667, 0.6667, 0.3782], ["N", 0.8333, 1.0, 0.3782], ["N", 0.6667, 0.1667, 0.3782], ["N", 0.8333, 0.5, 0.3782], ["N", 0.0, 0.8333, 0.3782], ["N", 1.0, 0.3333, 0.3782], ["H", 0.3333, 1.0, 0.3555], ["H", 0.1667, 0.1667, 0.3555], ["H", 0.3333, 0.5, 0.3555], ["H", 0.5, 0.8333, 0.3555], ["H", 0.6667, 0.6667, 0.3555], ["H", 0.6667, 0.1667, 0.3555], ["H", 0.8333, 0.5, 0.3555], ["H", 0.0, 0.8333, 0.3555], ["H", 1.0, 0.3333, 0.3555], ["Ga", 0.0013, 0.4996, 0.0044], ["Ga", 0.1693, 0.8318, 0.9999], ["Ga", 0.0004, 0.0012, 0.0012], ["Ga", 0.1638, 0.3282, 0.0018], ["Ga", 0.3336, 0.6666, 0.9998], ["Ga", 0.332, 0.1645, 0.0004], ["Ga", 0.4984, 0.5005, 0.9996], ["Ga", 0.6769, 0.8365, 0.9994], ["Ga", 0.5048, 0.0078, 0.9986], ["Ga", 0.6747, 0.3361, 0.0011], ["Ga", 0.8279, 0.6625, 0.9971], ["Ga", 0.8339, 0.1643, 0.9984], ["N", 0.1723, 0.6692, 0.0157], ["N", 0.3345, 0.9998, 0.014], ["N", 0.1701, 0.1667, 0.0156], ["N", 0.3314, 0.4996, 0.0143], ["N", 0.5043, 0.8363, 0.0108], ["N", 0.502, 0.3335, 0.0125], ["N", 0.6649, 0.6641, 0.0138], ["N", 0.8353, 0.9996, 0.0161], ["N", 0.6697, 0.1683, 0.0145], ["N", 0.8361, 0.5056, 0.0154], ["N", 0.9986, 0.8292, 0.0121], ["N", 0.9998, 0.3302, 0.015], ["Ga", 0.1681, 0.6677, 0.0583], ["Ga", 0.3336, 0.9999, 0.0574], ["Ga", 0.167, 0.1665, 0.0583], ["Ga", 0.333, 0.5001, 0.0577], ["Ga", 0.5012, 0.8343, 0.0565], ["Ga", 0.5002, 0.3335, 0.057], ["Ga", 0.667, 0.6666, 0.0572], ["Ga", 0.8335, 0.0004, 0.058], ["Ga", 0.6676, 0.1667, 0.0574], ["Ga", 0.8333, 0.5017, 0.0581], ["Ga", 0.9991, 0.832, 0.0566], ["Ga", 0.9993, 0.3315, 0.058], ["N", 0.0, 0.5, 0.0719], ["N", 0.1667, 0.8333, 0.0719], ["N", 0.0, 0.0, 0.0719], ["N", 0.1667, 0.3333, 0.0719], ["N", 0.3333, 0.6667, 0.0719], ["N", 0.3333, 0.1667, 0.0719], ["N", 0.5, 0.5, 0.0719], ["N", 0.6667, 0.8333, 0.0719], ["N", 0.5, 0.0, 0.0719], ["N", 0.6667, 0.3333, 0.0719], ["N", 0.8333, 0.6667, 0.0719], ["N", 0.8333, 0.1667, 0.0719], ["Ga", 0.0, 0.5, 0.1154], ["Ga", 0.1667, 0.8333, 0.1154], ["Ga", 0.0, 0.0, 0.1154], ["Ga", 0.1667, 0.3333, 0.1154], ["Ga", 0.3333, 0.6667, 0.1154], ["Ga", 0.3333, 0.1667, 0.1154], ["Ga", 0.5, 0.5, 0.1154], ["Ga", 0.6667, 0.8333, 0.1154], ["Ga", 0.5, 0.0, 0.1154], ["Ga", 0.6667, 0.3333, 0.1154], ["Ga", 0.8333, 0.6667, 0.1154], ["Ga", 0.8333, 0.1667, 0.1154], ["N", 0.1667, 0.6667, 0.1296], ["N", 0.3333, 1.0, 0.1296], ["N", 0.1667, 0.1667, 0.1296], ["N", 0.3333, 0.5, 0.1296], ["N", 0.5, 0.8333, 0.1296], ["N", 0.5, 0.3333, 0.1296], ["N", 0.6667, 0.6667, 0.1296], ["N", 0.8333, 1.0, 0.1296], ["N", 0.6667, 0.1667, 0.1296], ["N", 0.8333, 0.5, 0.1296], ["N", 0.0, 0.8333, 0.1296], ["N", 1.0, 0.3333, 0.1296], ["Ga", 0.1667, 0.6667, 0.173], ["Ga", 0.3333, 1.0, 0.173], ["Ga", 0.1667, 0.1667, 0.173], ["Ga", 0.3333, 0.5, 0.173], ["Ga", 0.5, 0.8333, 0.173], ["Ga", 0.5, 0.3333, 0.173], ["Ga", 0.6667, 0.6667, 0.173], ["Ga", 0.8333, 1.0, 0.173], ["Ga", 0.6667, 0.1667, 0.173], ["Ga", 0.8333, 0.5, 0.173], ["Ga", 0.0, 0.8333, 0.173], ["Ga", 1.0, 0.3333, 0.173], ["N", 0.0, 0.5, 0.1872], ["N", 0.1667, 0.8333, 0.1872], ["N", 0.0, 0.0, 0.1872], ["N", 0.1667, 0.3333, 0.1872], ["N", 0.3333, 0.6667, 0.1872], ["N", 0.3333, 0.1667, 0.1872], ["N", 0.5, 0.5, 0.1872], ["N", 0.6667, 0.8333, 0.1872], ["N", 0.5, 0.0, 0.1872], ["N", 0.6667, 0.3333, 0.1872], ["N", 0.8333, 0.6667, 0.1872], ["N", 0.8333, 0.1667, 0.1872], ["Ga", 0.0, 0.5, 0.2307], ["Ga", 0.1667, 0.8333, 0.2307], ["Ga", 0.0, 0.0, 0.2307], ["Ga", 0.1667, 0.3333, 0.2307], ["Ga", 0.3333, 0.6667, 0.2307], ["Ga", 0.3333, 0.1667, 0.2307], ["Ga", 0.5, 0.5, 0.2307], ["Ga", 0.6667, 0.8333, 0.2307], ["Ga", 0.5, 0.0, 0.2307], ["Ga", 0.6667, 0.3333, 0.2307], ["Ga", 0.8333, 0.6667, 0.2307], ["Ga", 0.8333, 0.1667, 0.2307], ["N", 0.1667, 0.6667, 0.2449], ["N", 0.3333, 1.0, 0.2449], ["N", 0.1667, 0.1667, 0.2449], ["N", 0.3333, 0.5, 0.2449], ["N", 0.5, 0.8333, 0.2449], ["N", 0.5, 0.3333, 0.2449], ["N", 0.6667, 0.6667, 0.2449], ["N", 0.8333, 1.0, 0.2449], ["N", 0.6667, 0.1667, 0.2449], ["N", 0.8333, 0.5, 0.2449], ["N", 0.0, 0.8333, 0.2449], ["N", 1.0, 0.3333, 0.2449], ["H", 0.3333, 1.0, 0.2676], ["H", 0.1667, 0.1667, 0.2676], ["H", 0.3333, 0.5, 0.2676], ["H", 0.5, 0.8333, 0.2676], ["H", 0.6667, 0.6667, 0.2676], ["H", 0.6667, 0.1667, 0.2676], ["H", 0.8333, 0.5, 0.2676], ["H", 0.0, 0.8333, 0.2676], ["H", 1.0, 0.3333, 0.2676], ["Be", 0.0062, 0.7184, 0.896], ["O", 0.824, 0.1383, 0.6588], ["Ta", 0.7561, 0.4576, 0.9261], ["O", 0.7482, 0.8514, 0.9613], ["Be", 0.0028, 0.7611, 0.744], ["O", 0.0259, 0.5106, 0.9648], ["O", 0.1599, 0.7125, 0.8935], ["O", 0.1525, 0.3292, 0.6669], ["O", 0.0037, 0.171, 0.8659], ["O", 0.6874, 0.8008, 0.6608], ["O", 0.069, 0.7295, 0.7186], ["Be", 0.8674, 0.2198, 0.8035], ["O", 0.8902, 0.6519, 0.7637], ["Be", 0.1122, 0.2681, 0.7774], ["O", 0.1567, 0.1393, 0.9125], ["O", 0.5565, 0.2074, 0.713], ["O", 0.5515, 0.7146, 0.7136], ["Ta", 0.4951, 0.2258, 0.8302], ["Ta", 0.2282, 0.6755, 0.8561], ["O", 0.0151, 0.0389, 0.9617], ["O", 0.3693, 0.0056, 0.9009], ["Ta", 0.011, 0.0317, 0.8883], ["O", 0.1525, 0.1308, 0.7788], ["O", 0.6202, 0.8341, 0.8281], ["Ta", 0.4309, 0.1263, 0.9315], ["O", 0.8089, 0.2629, 0.83], ["Be", 0.6308, 0.7101, 0.7421], ["O", 0.303, 0.1493, 0.9582], ["O", 0.325, 0.8571, 0.8484], ["O", 0.0951, 0.4983, 0.7053], ["O", 0.7421, 0.3394, 0.6622], ["O", 0.956, 0.6078, 0.923], ["O", 0.6334, 0.4243, 0.7548], ["O", 0.5343, 0.1198, 0.8538], ["O", 0.5939, 0.7315, 0.9111], ["O", 0.2654, 0.4085, 0.7815], ["O", 0.7744, 0.6046, 0.6636], ["O", 0.8032, 0.4712, 0.7139], ["O", 0.3037, 0.0108, 0.7303], ["Be", 0.8301, 0.496, 0.6777], ["O", 0.9392, 0.9925, 0.8134], ["O", 0.5608, 0.5898, 0.8554], ["O", 0.2574, 0.6121, 0.6621], ["O", 0.3158, 0.0889, 0.8158], ["Ta", 0.3064, 0.4742, 0.9381], ["O", 0.5343, 0.6042, 0.7664], ["O", 0.1907, 0.809, 0.9596], ["O", 0.0909, 0.9717, 0.8563], ["O", 0.4644, 0.5053, 0.9592], ["Ta", 0.8563, 0.424, 0.8492], ["O", 0.7821, 0.2777, 0.7601], ["O", 0.8671, 0.2449, 0.7041], ["Be", 0.7072, 0.1125, 0.7591], ["O", 0.7805, 0.8173, 0.87], ["O", 0.318, 0.4984, 0.7066], ["O", 0.347, 0.2272, 0.6641], ["O", 0.7671, 0.0729, 0.7878], ["Ta", 0.1363, 0.6449, 0.9379], ["O", 0.3109, 0.6388, 0.9567], ["O", 0.9919, 0.0288, 0.6602], ["Ta", 0.4441, 0.4203, 0.7727], ["O", 0.1928, 0.5893, 0.8159], ["Ta", 0.761, 0.6451, 0.8548], ["Be", 0.1977, 0.4462, 0.8087], ["Be", 0.9133, 0.6767, 0.7973], ["Be", 0.1974, 0.4767, 0.6829], ["O", 0.7579, 0.6945, 0.7224], ["O", 0.6828, 0.4291, 0.848], ["O", 0.1379, 0.4768, 0.9165], ["Be", 0.1567, 0.1469, 0.9476], ["O", 0.5037, 0.0593, 0.9592], ["O", 0.9884, 0.5675, 0.6626], ["Ta", 0.1891, 0.0836, 0.7393], ["Ta", 0.3879, 0.4219, 0.8603], ["O", 0.7818, 0.6338, 0.9554], ["O", 0.5684, 0.2989, 0.9161], ["O", 0.8545, 0.978, 0.9153], ["O", 0.472, 0.5189, 0.6617], ["O", 0.0312, 0.291, 0.8072], ["O", 0.3555, 0.4344, 0.9009], ["O", 0.0327, 0.2721, 0.7486], ["Ta", 0.6446, 0.6492, 0.6844], ["Be", 0.8567, 0.8696, 0.733], ["O", 0.1517, 0.1693, 0.7073], ["O", 0.4612, 0.3921, 0.8135], ["Ta", 0.7742, 0.7683, 0.9254], ["Be", 0.0638, 0.5646, 0.7969], ["Be", 0.0602, 0.2989, 0.8447], ["O", 0.1858, 0.3134, 0.9596], ["O", 0.3553, 0.2882, 0.7388], ["Be", 0.7833, 0.2368, 0.6759], ["O", 0.8303, 0.1352, 0.9599], ["O", 0.1969, 0.8472, 0.6629], ["Be", 0.6728, 0.3205, 0.7693], ["O", 0.5928, 0.0098, 0.7381], ["O", 0.9272, 0.6419, 0.8653], ["Ta", 0.9661, 0.3887, 0.7362], ["O", 0.3752, 0.6511, 0.868], ["O", 0.0151, 0.9103, 0.7412], ["O", 0.8443, 0.3844, 0.8955], ["O", 0.2286, 0.3904, 0.8399], ["Ta", 0.5788, 0.7899, 0.8717], ["O", 0.7978, 0.7046, 0.8154], ["O", 0.3919, 0.2617, 0.864], ["O", 0.7157, 0.5836, 0.9024], ["Ta", 0.7608, 0.9029, 0.7995], ["Be", 0.8674, 0.0271, 0.9501], ["Ta", 0.3531, 0.351, 0.6932], ["Be", 0.7798, 0.5647, 0.7399], ["Ta", 0.4725, 0.0167, 0.7104], ["O", 0.5506, 0.9291, 0.8816], ["Be", 0.4443, 0.9832, 0.872], ["O", 0.3443, 0.7797, 0.7089], ["O", 0.0431, 0.4436, 0.8617], ["O", 0.9649, 0.8317, 0.9074], ["Ta", 0.1195, 0.9926, 0.8153], ["Ta", 0.9606, 0.1318, 0.6879], ["O", 0.9333, 0.5459, 0.8145], ["Be", 0.3975, 0.6703, 0.7099], ["O", 0.864, 0.9887, 0.7132], ["O", 0.5121, 0.013, 0.6694], ["O", 0.0698, 0.8209, 0.8013], ["O", 0.0504, 0.5232, 0.7653], ["Be", 0.0059, 0.4165, 0.8959], ["O", 0.5493, 0.4419, 0.7029], ["O", 0.7288, 0.3703, 0.962], ["O", 0.7475, 0.8426, 0.7606], ["Be", 0.6316, 0.3694, 0.7178], ["O", 0.5815, 0.2364, 0.7946], ["Ta", 0.1572, 0.6977, 0.6882]]}, "definitions": "The barrier for holes is the channel's valence edge less the insulator's, and that for electrons is the insulator's conduction edge less the channel's. By our own rule, the glass's valence edge passes over one filled level for every 20 anions, which in oxides usually puts it 0.2 to 0.7 eV under the highest, and with nitrogen can put it further. Its conduction edge passes over up to as many empty levels that are spread over fewer than ten atoms.", "run_times": ["r²SCAN and HSE06 on the channel's crystal (4 atoms): 11 s on 16 vCPUs (Intel Xeon).", "melt, quench and vibrations of the glass with PET-MAD, 6 runs (110 atoms): 1,181 to 3,179 s each on 4 vCPUs (AMD EPYC, Intel Xeon).", "r²SCAN relaxation of the glass in the DFT code, 6 runs (110 atoms): 138 to 606 s each on 16 vCPUs (AMD EPYC, Intel Xeon).", "levels of the glass in the DFT code, once with HSE06 and twice with dielectric-dependent PBE0, 6 runs (110 atoms): 315 to 373 s each on 16 vCPUs (AMD EPYC, Intel Xeon).", "melt and quench of the insulator on the channel with PET-MAD, 10 runs (298 atoms): 707 to 2,955 s each on 16 vCPUs (AMD EPYC, Intel Xeon).", "r²SCAN relaxation of the stack in the DFT code, 10 runs (388 atoms): 319 to 701 s each on 16 vCPUs (AMD EPYC, Intel Xeon)."]}